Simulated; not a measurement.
{"formula": "Ti3PtBe8", "space_group": "R3m", "property": "magnetic ground state among collinear orders", "method": {"name": "r²SCAN", "program": "dft", "known_error": "On metals with no moment on V to Ni or in an f shell in our tests, it told rightly whether a magnet has a net moment or is an antiferromagnet in 4 of 7, gave moments to 7 of 18 that have no magnetic order, and made weak magnets' moments several times too large. Its competing phases and elements may have used any of our builds. Put on one zero, their energies agreed within 0.13 meV per atom in nine of ten, but about one magnetic run in fifty ended in another state."}, "notes": ["The moments are spins alone, and a site's is that within a sphere whose radius is about 0.4 of its atom's shortest bond.", "A label such as Ti1 counts that element's sites, in the structure's order.", "The values with spin–orbit coupling rest on a further run, with no atom moved and the spins started along c. All the others leave it out.", "r²SCAN can give a metal moments that are too large, or that the real one lacks, and can choose the wrong order."], "caution": "Some of these results are doubtful; see the notes after them.", "structure": {"cell": {"a": 4.46, "c": 22.101}, "sites": [["Ti", "3a", 0, 0, 0], ["Ti", "3a", 0, 0, 0.1252], ["Ti", "3a", 0, 0, 0.5013], ["Pt", "3a", 0, 0, 0.6245], ["Be", "3a", 0, 0, 0.3129], ["Be", "3a", 0, 0, 0.8141], ["Be", "9b", 0.1649, 0.8351, 0.3951], ["Be", "9b", 0.165, 0.835, 0.8975]], "relaxed_in": "r²SCAN", "starting_structure": "a calculated one from the Alexandria database"}, "values": {"magnetic_order": "antiferromagnetic", "kind_of_order_is_decided_in_this_method": false, "net_moment_μB_per_formula_unit": 0.0, "site_moments_μB": {"Ti1": [0.18, -0.18], "Ti2": [0.77, -0.77], "Ti3": [0.74, -0.74]}, "with_spin_orbit": {"sizes_of_spin_moments_μB": {"Ti": {"from": 0.18, "to": 0.77}}}, "without_it_on_the_same_k_points": {"sizes_of_spin_moments_μB": {"Ti": {"from": 0.18, "to": 0.77}}}, "list_of_orders": [{"order": "parallel spins", "energy_meV_per_magnetic_atom": 0}, {"order": "the ground state's order (spins opposed in none of the Ti2–Ti3 pairs at 2.74 Å and all at 6.93 Å)", "energy_meV_per_magnetic_atom": 0.8}, {"order": "spins opposed in 1/6 of the Ti2–Ti3 pairs at 2.74 Å and 2/3 at 6.93 Å", "energy_meV_per_magnetic_atom": 21}, {"order": "spins opposed in 1/3 of the Ti2–Ti3 pairs at 2.74 Å and 1/3 at 6.93 Å (0.3 to 0.8 μB on Ti)", "energy_meV_per_magnetic_atom": 37}]}, "ground_state": {"method": "r²SCAN", "program": "dft", "energy_above_hull_meV_per_atom": 0}, "notes_on_the_results": {"notes": ["By their coarse meshes of k-points, the list's energies can be several meV off.", "The magnetic order is undecided, since the lowest states are too close to rank with confidence. One of them has a net moment of 2.1 μB per formula unit, and the values are for another. Spins are parallel out to 6.88 Å, and opposed in all of the Ti2–Ti3 pairs at 6.92 Å and in none of the Ti2–Ti2 pairs at 7.73 Å. That leaves out the Ti atoms with smaller moments. The spins form (001) layers 0.9 to 6.4 Å apart, two up and two down.", "This is the lowest state found from nine collinear starts. The list's distances and energies, per magnetic atom, are from rougher runs with fewer k-points, on the structure relaxed from parallel spins. With the two compared states relaxed and with the full k-points, this state lies 0.6 meV per magnetic atom below parallel spins. The list leaves out further states, from +41 up. The atoms that count as magnetic here are 2/3 of the Ti."]}}